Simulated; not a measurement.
{"formula": "BaWS4", "space_group": "P2_1/c", "property": "electric field gradients and quadrupole couplings", "method": {"name": "r²SCAN+rVV10", "program": "dft", "known_error": "In our tests on 74 crystals, 83 quadrupole couplings of various elements lay typically 10% from the measured ones, and within 25% four times in five, though small ones can be far off."}, "notes": ["The gradients are for atoms at rest. Vzz is the tensor's principal value of largest size. A coupling is the size of eQVzz/h, for the isotope's tabulated quadrupole moment Q (Stone, IAEA, INDC(NDS)-0833, 2021). A site's number counts its element's sites in the structure's order.", "Spin–orbit coupling is left out, which can move the gradients at and beside W. In our tests it moved some heavy elements' by next to nothing, and Bi's in Bi₂Se₃ by over half.", "We haven't compared a gradient at W with measurement, so the known error doesn't cover it.", "The remaining notes are on the crystal's structure and ground state.", "The gap in r²SCAN+rVV10 is typically 20 to 30% too narrow, by our tests."], "caution": "Some of these results are doubtful; see the notes after them.", "structure": {"cell": {"a": 8.153, "b": 9.485, "c": 10.87, "beta": 126.65}, "sites": [["Ba", "4e", 0.1417, 0.1772, 0.2573], ["W", "4e", 0.3239, 0.6787, 0.2045], ["S", "4e", 0.1069, 0.6442, 0.6227], ["S", "4e", 0.2353, 0.5128, 0.2952], ["S", "4e", 0.331, 0.6058, 0.0177], ["S", "4e", 0.37, 0.2513, 0.1126]], "relaxed_in": "r²SCAN+rVV10", "starting_structure": "a calculated one from the Alexandria database"}, "values": {"sites": {"Ba": {"Vzz_1e21_V_per_m2": 6.02, "asymmetry": 0.24, "isotope": "137Ba", "quadrupole_coupling_size_MHz": 34.3, "highest_NQR_line_MHz": 17.3}, "W": {"Vzz_1e21_V_per_m2": -3.09, "asymmetry": 0.27}, "S1": {"Vzz_1e21_V_per_m2": -1.62, "asymmetry": 0.63, "Vzz_axis": "at 86° to its shortest bond (to W)", "isotope": "33S", "quadrupole_coupling_size_MHz": 2.72, "highest_NQR_line_MHz": 1.45}, "S2": {"Vzz_1e21_V_per_m2": 1.16, "asymmetry": 0.93, "Vzz_axis": "at 15° to its shortest bond (to W)", "isotope": "33S", "quadrupole_coupling_size_MHz": 1.94, "highest_NQR_line_MHz": 1.1}, "S3": {"Vzz_1e21_V_per_m2": 1.04, "asymmetry": 0.57, "Vzz_axis": "at 86° to its shortest bond (to W)", "isotope": "33S", "quadrupole_coupling_size_MHz": 1.74, "highest_NQR_line_MHz": 0.915}, "S4": {"Vzz_1e21_V_per_m2": -1.78, "asymmetry": 0.03, "Vzz_axis": "at 87° to its shortest bond (to W)", "isotope": "33S", "quadrupole_coupling_size_MHz": 2.99, "highest_NQR_line_MHz": 1.49}}}, "ground_state": {"method": "r²SCAN+rVV10", "program": "dft", "energy_above_hull_meV_per_atom": 51, "magnetic_order": "none"}, "notes_on_the_results": {"notes": ["By Löwdin's projections, S1's p orbital along the axis of Vzz holds 1.58 electrons, and the two across it 1.49 each on average; S2's p orbital along the axis of Vzz holds 1.43 electrons, and the two across it 1.56 each on average; S4's p orbital along the axis of Vzz holds 1.57 electrons, and the two across it 1.47 each on average. These counts move charge from anions to cations, so they compare only between sites with like neighbours, and to about 0.03 electron. In our tests an imbalance of under 0.2 electron followed the gradient poorly.", "Where the asymmetry is near 1, Vzz's sign and axis say little."]}, "run_times": {"this_property": ["r²SCAN+rVV10 single point with electric field gradients (24 atoms, 60 k-points): 19 s on 16 vCPUs (AMD EPYC).", "r²SCAN+rVV10 single point (24 atoms, 60 k-points): 25 s on 16 vCPUs (AMD EPYC).", "Together these used 12 vCPU-minutes."]}}